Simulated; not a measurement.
{"formula": "Mn2PaO6", "space_group": "I4/mmm", "property": "relaxed structure and formation energy", "method": {"name": "r²SCAN+U (U = 1.7 eV on Mn)", "program": "dft", "known_error": "On oxides and halides with a U in our tests, it missed measured formation enthalpies by 0.03 eV per atom and volumes by 1% on average."}, "notes": ["A learned potential took the relaxation's first steps, and DFT finished it. No distortion of lower symmetry was looked for, except any that an order of spins or orbitals brings, so the crystal may be unstable against one.", "The values with spin–orbit coupling rest on a further run, with no atom moved and the spins started along c. All the others leave it out. With Pa to Cm we haven't tested the coupling's effect on the formation energy against measurement, and it can differ much between functionals and between programs.", "The hull is built from a list of measured and predicted phases of these elements, in the same method. Most of those were relaxed by a learned potential and then loosely by DFT, which in a few left the potential's cell as it was.", "The energies of the metals with a U, and of O₂, F₂ and Cl₂, each have a shift that is fitted to measured formation enthalpies.", "The states at the Fermi level are averaged over about 0.1 eV.", "A label such as O1 counts that element's sites, in the structure's order.", "The formation energy is relative to Mn's fitted energy, tetragonal Pa and O₂'s fitted energy.", "Our list of phases has no other structure of this formula, so none was compared.", "Few compounds of Pa have been made, so a missing competing phase is likelier than usual.", "Protactinium has no stable isotope, so this crystal is radioactive.", "r²SCAN+U can choose the wrong magnetic order, or give one to a crystal that really has none."], "caution": "Some of these results are doubtful; see the notes after them.", "structure": {"cell": {"a": 3.974, "c": 12.202}, "sites": [["Mn", "4d", 0, 0.5, 0.25], ["Pa", "2a", 0, 0, 0], ["O", "4e", 0, 0, 0.2418], ["O", "8g", 0, 0.5, 0.0983]], "relaxed_in": "r²SCAN+U (U = 1.7 eV on Mn)", "before_relaxation": {"source": "a calculated one from the Alexandria database", "space_group": "I4/mmm", "cell": {"a": 4.043, "c": 12.348}, "sites": [["Mn", "4d", 0, 0.5, 0.25], ["Pa", "2a", 0, 0, 0], ["O", "4e", 0, 0, 0.2409], ["O", "8g", 0, 0.5, 0.0963]]}}, "values": {"formation_energy_eV_per_atom": -2.605, "energy_above_hull_meV_per_atom": 107, "band_gap_eV": 0.0, "states_at_fermi_level_per_eV_per_atom": 0.15, "unenhanced_sommerfeld_coefficient_mJ_per_K2_per_mol_of_atoms": 0.35, "density_g_per_cm3": 7.53, "volume_Å3_per_atom": 10.71, "magnetic_order": "antiferromagnetic", "kind_of_order_is_decided_in_this_method": true, "net_moment_μB_per_formula_unit": 0.0, "formation_energy_with_spin_orbit_eV_per_atom": -2.615, "band_gap_with_spin_orbit_eV": 0.0, "states_at_fermi_level_with_spin_orbit_per_eV_per_atom": 0.15, "dimensions_of_bonding": 3, "is_polar": false, "nearest_neighbours_Å": {"Mn–O": 1.85, "Pa–O": 2.32}, "neighbours": {"Mn": "6 O (2 at 1.85 and 4 at 1.99 Å) [MnO₆ octahedron]", "Pa": "8 O at 2.32 Å [PaO₈ cube; 2 more O at 2.95 Å]", "O1": "4 Mn at 1.99 Å", "O2": "1 Mn at 1.85 Å and 2 Pa at 2.32 Å"}, "shortest_distances_of_other_pairs_Å": {"Mn–Mn": 2.81, "Mn–Pa": 3.64, "Pa–Pa": 3.97}, "lowest_mixture_of_other_formulas": [{"formula": "MnPaO4", "space_group": "P2/c", "share_of_atoms": 0.667, "formation_energy_eV_per_atom": -3.149, "structure_is_by_analogy": true}, {"formula": "MnO2", "space_group": "P4_2/mnm", "share_of_atoms": 0.333, "formation_energy_eV_per_atom": -1.836, "structure_is_from": "the Materials Project"}], "energy_above_that_mixture_meV_per_atom": 107}, "notes_on_the_results": {"notes": ["Through its 6 O, Mn shares edges with 4 Mn, and corners with 4 Mn (Mn–O–Mn 174°) and 4 Pa. Through its 8 O, Pa shares edges with 4 Pa, and corners with 8 Mn.", "The relaxed crystal is itself among the listed phases, one from Alexandria.", "The Mn ions lie on a symmetry axis and, by a rough count from the net moment, may have their d level partly filled, and no run started from a Jahn–Teller distortion that alternates from ion to ion. So r²SCAN+U could have missed a gap that needs such a distortion, or an order of the orbitals or charges.", "Occupations of the d shells' natural orbitals, out of 1 for each spin, with U = 1.7 eV on Mn: Mn, majority 0.99 × 3, 0.74, 0.51 and minority 0.30, 0.19, 0.13 × 2, 0.07.", "The electrons with a U may settle in several states, and this is the lowest that a search found in this cell.", "The crystal comes out as a metal with its U, which suits insulators: a U favours moments, and an order of charges or orbitals that would open a gap can be missed."]}, "run_times": {"relaxation_and_ground_state": ["The learned potential PET-OMat, first guess at the structure, which DFT may not use (9 atoms): 9 s on 4 vCPUs (AMD EPYC).", "r²SCAN+U single point, 12 runs (spin-polarised): from 9 s (9 atoms, 75 k-points, light settings) to 2.0 min (9 atoms, 972 k-points) on 4 vCPUs, summing to 7.3 min.", "r²SCAN+U single point, 2 runs (18 atoms, 144 k-points, spin-polarised, light settings): 7 to 16 s each on 16 vCPUs (Intel Xeon).", "r²SCAN+U search for the lowest filling of the orbitals, 2 runs (9 atoms, 32 k-points, spin-polarised, light settings): 13 to 30 s each on 4 vCPUs.", "r²SCAN+U relaxation, 3 runs (9 atoms, spin-polarised): from 21 s (400 k-points, 6 steps) to 72 s (972 k-points, 5 steps) on 16 vCPUs, summing to 2.1 min.", "r²SCAN+U single point with band energies (9 atoms, 972 k-points, bands at 210 k-points, spin-polarised): 54 s on 16 vCPUs (Intel Xeon).", "r²SCAN+U single point with density of states (9 atoms, 243 k-points, 1,944-point k-mesh for the density of states, spin-polarised): 14 s on 16 vCPUs (Intel Xeon).", "r²SCAN+U+SOC single point with density of states (9 atoms, 243 k-points, 1,944-point k-mesh for the density of states): 67 s on 16 vCPUs (Intel Xeon).", "Together these used 1.8 vCPU-hours."]}}